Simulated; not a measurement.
{"formula": "Zr6CrRu5", "space_group": "Immm", "property": "magnetic ground state among collinear orders", "method": {"name": "r²SCAN", "program": "dft", "known_error": "On metals of V to Ni other than oxides and halides in our tests, it told rightly whether a magnet has a net moment or is an antiferromagnet in 82 of 96, made strong magnets' net moments 14% too large on average, and gave moments to 13 of 22 that have no magnetic order. Its competing phases and elements may have used any of our builds. Put on one zero, their energies agreed within 0.13 meV per atom in nine of ten, but about one magnetic run in fifty ended in another state."}, "notes": ["The moments are spins alone, and a site's is that within a sphere whose radius is about 0.4 of its atom's shortest bond.", "A label such as Zr1 counts that element's sites, in the structure's order.", "Moments that are too large can reverse the polarisation's sign, as they do in iron.", "r²SCAN puts the magnetic metals Cr, Fe and Co too low in energy beside many of their compounds, so one that has been made can seem unstable, most of all where that element is among its competing phases.", "In our tests r²SCAN made most magnetic metals' net moments too large, a few by over half. A weak moment can be several times too large, and even a large one may not be real."], "caution": "Some of these results are doubtful; see the notes after them.", "values": {"magnetic_order": "ferromagnetic", "kind_of_order_is_decided_in_this_method": true, "net_moment_μB_per_formula_unit": 1.96, "magnetisation_T": 0.11, "site_moments_μB": {"Zr1": -0.11, "Zr2": -0.08, "Cr": 2.65, "Ru2": 0.03}, "spin_polarisation_at_fermi_level_percent": -54, "list_of_orders": [{"order": "parallel spins", "energy_meV_per_magnetic_atom": 0}, {"order": "spins opposed in none of the Cr–Cr pairs at 4.62 Å, half at 6.54 Å and 1/4 at 8.00 Å", "energy_meV_per_magnetic_atom": 8.9}, {"order": "spins opposed in none of the Cr–Cr pairs at 4.62 Å, all at 6.54 Å and half at 8.00 Å", "energy_meV_per_magnetic_atom": 17.6}, {"order": "spins opposed in none of the Cr–Cr pairs at 4.62 Å, none at 6.54 Å and all at 8.00 Å", "energy_meV_per_magnetic_atom": 36}, {"order": "spins opposed in all of the Cr–Cr pairs at 4.62 Å, none at 6.54 Å and half at 8.00 Å", "energy_meV_per_magnetic_atom": 41}]}, "structure": {"cell": {"a": 4.616, "b": 6.543, "c": 13.852}, "sites": [["Zr", "4g", 0, 0.2535, 0], ["Zr", "8l", 0, 0.2478, 0.332], ["Cr", "2b", 0, 0.5, 0.5], ["Ru", "2c", 0.5, 0.5, 0], ["Ru", "4i", 0, 0, 0.1646], ["Ru", "4j", 0.5, 0, 0.3328]], "relaxed_in": "r²SCAN", "starting_structure": "a calculated one from the Alexandria database"}, "ground_state": {"method": "r²SCAN", "program": "dft", "energy_above_hull_meV_per_atom": 44}, "notes_on_the_results": {"notes": ["By their coarse meshes of k-points, the list's energies can be several meV off.", "The polarisation is averaged over about 0.1 eV, and is negative since it favours the minority spin.", "This is the lowest state found from seven collinear starts. The list's distances and energies, per Cr, are from rougher runs with fewer k-points, on the structure relaxed from parallel spins. With the two compared states relaxed and with the full k-points, the best other state lies 5.8 meV per Cr higher. The best other state turns over less often than the simplest orders do, as with two layers up and two down, or unevenly, as with one spin in four. Against parallel spins, the lowest of the simplest lies at +21 meV per Cr with the full k-points. The list leaves out further states, from +45 up."]}}